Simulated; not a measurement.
{"formula": "Hf4NiRu3", "space_group": "Pmmm", "property": "Mössbauer parameters", "of": {"nucleus": "99Ru"}, "method": {"name": "r²SCAN", "program": "dft", "known_error": "In our tests its isomer shifts missed 11 measured ones by 0.06 mm/s on average, of a range of 1.9."}, "notes": ["The parameters are for atoms at rest. Velocities are for the γ ray of 89.4 keV. The coupling is eQVzz, for the excited level's tabulated quadrupole moment Q of +231 mb (Stone, IAEA, INDC(NDS)-0833, 2021). A site's number counts its element's sites in the structure's order.", "The hyperfine field rests on the calculated magnetic order, leaves out its orbital and dipolar parts, which can be as large, and isn't given as a value. In our tests on two oxides, with parallel spins, it was 0.9 and 2.9 times the measured one.", "The isomer shift is against Ru metal, from the density at the nucleus by a straight line that is fitted to the measured shifts of 11 sites. Four of those are complex ions, which we calculated in salts of our own choice. We haven't compared this nucleus's calculated couplings with measured ones.", "Spin–orbit coupling is left out, which can move the gradients at and beside Hf. In our tests it moved some heavy elements' by next to nothing, and Bi's in Bi₂Se₃ by over half.", "The gradients are those of the magnetic state, whose order, uneven filling of the orbitals or slight distortion can give a site a gradient or an asymmetry that the structure's symmetry forbids.", "The remaining notes are on the crystal's structure and ground state.", "r²SCAN can give a metal moments that are too large, or that the real one lacks, and can choose the wrong order."], "caution": "Some of these results are doubtful; see the notes after them.", "structure": {"cell": {"a": 3.223, "b": 4.549, "c": 9.103}, "sites": [["Hf", "1a", 0, 0, 0], ["Hf", "1c", 0, 0, 0.5], ["Hf", "2r", 0, 0.5, 0.2472], ["Ni", "1f", 0.5, 0.5, 0], ["Ru", "1h", 0.5, 0.5, 0.5], ["Ru", "2s", 0.5, 0, 0.2487]], "relaxed_in": "r²SCAN", "starting_structure": "a calculated one from the Alexandria database"}, "values": {"sites": {"Ru1": {"isomer_shift_mm_per_s": -0.1, "quadrupole_coupling_mm_per_s": 0.07, "Vzz_1e21_V_per_m2": 0.94, "asymmetry": 0.0, "Vzz_axis": "along b", "contact_hyperfine_field_T": null}, "Ru2": {"isomer_shift_mm_per_s": 0.01, "quadrupole_coupling_mm_per_s": -0.03, "contact_hyperfine_field_T": null}}, "mean_isomer_shift_mm_per_s": -0.03}, "ground_state": {"method": "r²SCAN", "program": "dft", "energy_above_hull_meV_per_atom": 55, "magnetic_order": "antiferromagnetic"}, "notes_on_the_results": {"notes": ["At Ru1, a coarser mesh of k-points changes the quadrupole coupling by 0.01 mm/s.", "At Ru1 the calculation gives a contact hyperfine field of zero.", "At Ru2, a coarser mesh of k-points changes the quadrupole coupling by 0.01 mm/s.", "So its gradient, in 10²¹ V/m², isn't given as a value: Vzz = −0.35 along a and η = 0.52.", "At Ru2 the calculation gives a contact hyperfine field of zero.", "By Löwdin's projections, Ru1's d orbitals hold 7.43 electrons, and dxy + dx²−y² − (dxz + dyz)/2 − dz² is −0.01, with z along the axis of Vzz; Ru2's d orbitals hold 7.42 electrons, and dxy + dx²−y² − (dxz + dyz)/2 − dz² is +0.01, with z along the axis of Vzz. These counts move charge from anions to cations, so they compare only between sites with like neighbours, and to about 0.03 electron. A positive imbalance makes Vzz more positive, but uneven p orbitals, which aren't counted, often outweigh it."]}, "run_times": {"this_property": ["r²SCAN single point with electric field gradients, 2 runs (16 atoms, spin-polarised): 3.1 min (320 k-points) and 5.3 min (720 k-points) on 16 vCPUs (Intel Xeon).", "r²SCAN single point (16 atoms, 320 k-points, spin-polarised): 2.6 min on 16 vCPUs (Intel Xeon).", "Together these used 2.9 vCPU-hours."]}}